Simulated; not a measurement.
{"material": "amorphous Si₇₀Ba₂₀La₁₀ oxynitride with 16% N", "nominal_atomic_percent": {"Ba": 7.63, "La": 3.82, "N": 9.89, "O": 51.94, "Si": 26.71}, "how_its_cells_were_made": "The learned potential PET-MAD-S 1.6 cooled 6 melts of about 101 atoms (starting temperature 3900 to 4200 K) at 86 to 92 K/ps, with its pressure corrected to DFT's, to 45% of their starting temperature, and then to 300 K in a few ps. VASP, in r²SCAN+rVV10 without spin, then relaxed each glass's atoms and volume at 0 K. Springs kept the hot anions from pairing. So fast a quench leaves more disorder than a real glass has, and the composition may really crystallise or unmix.", "cell": "Number 6 of 6. One cell's values scatter about the glass's.", "atoms_in_the_cell": {"Ba": 8, "La": 4, "N": 10, "O": 53, "Si": 27}, "structure": {"method": "A learned potential's quench, last relaxed in r²SCAN+rVV10 by our DFT code.", "cubic_cell_side_angstrom": 11.441, "positions_angstrom": {"Ba": [[11.41, 3.28, 0.11], [1.52, 3.5, 7.92], [4.41, 9.95, 9.8], [5.64, 6.26, 8.4], [7.03, 7.82, 5.13], [6.58, 2.47, 9.57], [2.59, 7.09, 2.43], [2.16, 10.52, 5.64]], "La": [[9.07, 0.25, 5.35], [6.4, 2.95, 5.04], [6.13, 6.04, 1.27], [0.21, 11.37, 2.26]], "N": [[8.38, 9.18, 9.58], [2.49, 3.09, 10.42], [4.5, 4.26, 0.67], [8.98, 9.94, 0.85], [8.12, 7.34, 0.36], [0.33, 0.71, 9.23], [4.24, 1.29, 4.4], [4.03, 0.98, 9.0], [5.24, 11.23, 2.25], [8.81, 3.81, 8.66]], "O": [[10.16, 1.01, 0.74], [8.55, 6.59, 8.73], [3.38, 6.0, 10.44], [9.74, 6.09, 4.54], [10.46, 4.54, 6.6], [2.48, 11.06, 3.05], [10.69, 8.31, 8.51], [3.96, 3.85, 5.18], [9.56, 10.54, 3.38], [3.06, 1.84, 6.67], [7.61, 5.84, 3.02], [0.83, 5.95, 5.45], [2.27, 8.11, 4.66], [8.29, 0.31, 10.35], [6.98, 10.43, 5.77], [10.0, 5.91, 1.79], [1.68, 2.69, 4.79], [3.37, 1.89, 2.01], [5.56, 8.77, 7.46], [7.13, 9.44, 2.74], [2.41, 0.19, 10.84], [1.24, 6.82, 9.25], [6.46, 9.57, 0.16], [6.71, 10.98, 8.4], [0.72, 2.34, 2.29], [10.63, 2.15, 7.38], [1.94, 8.08, 11.39], [4.56, 6.01, 3.72], [8.62, 8.49, 6.91], [4.59, 4.15, 9.21], [8.49, 2.72, 6.07], [11.07, 4.0, 4.06], [1.57, 9.6, 9.08], [9.76, 5.38, 10.72], [5.89, 2.49, 2.18], [4.66, 1.67, 11.34], [7.32, 1.14, 3.84], [9.25, 0.0, 7.99], [5.85, 5.4, 5.96], [3.3, 6.18, 6.2], [5.7, 2.07, 7.04], [1.51, 8.03, 7.05], [0.33, 10.19, 11.25], [4.59, 11.07, 6.88], [10.95, 1.27, 4.25], [11.32, 11.16, 6.59], [7.13, 5.06, 10.38], [0.54, 8.92, 2.06], [10.78, 7.72, 11.37], [1.17, 5.58, 0.33], [4.91, 8.32, 1.76], [7.57, 0.81, 1.23], [9.17, 8.02, 3.07]], "Si": [[3.23, 2.38, 5.09], [1.11, 10.96, 10.03], [5.82, 9.65, 1.75], [9.47, 3.33, 7.22], [8.55, 5.16, 9.59], [4.4, 1.19, 7.42], [8.76, 9.48, 2.49], [0.48, 8.71, 0.5], [9.12, 6.4, 3.06], [0.83, 8.22, 8.51], [0.36, 2.57, 3.81], [3.29, 1.58, 10.35], [9.65, 6.62, 0.34], [1.86, 6.54, 10.75], [9.06, 8.1, 8.36], [6.03, 10.25, 7.02], [10.85, 0.57, 7.87], [4.55, 2.68, 1.22], [3.72, 4.31, 10.57], [8.2, 10.79, 9.04], [8.84, 0.19, 0.46], [4.42, 5.44, 5.2], [3.78, 0.57, 2.94], [1.97, 7.08, 5.8], [10.88, 5.15, 5.17], [6.54, 0.98, 2.45], [8.01, 8.92, 11.26]]}}, "density": {"method": "The volume that VASP's r²SCAN+rVV10 gave after the learned potential's quench.", "known_error": "It was 4% from the measured density (root mean square) in 45 oxide glasses and dense films.", "g_per_cm3": 3.77}, "thermal_conductivity": {"method": "Calculated by the harmonic theory of Allen and Feldman, in r²SCAN+rVV10 without spin, by our plane-wave PAW DFT code. That relaxed the cell's atoms again at its volume, to 0.003 eV/Å, and found its force constants by perturbation theory, at 500 eV and Γ. They were interpolated to 4×4×4 wavevectors, with the long-ranged forces of the Born charges. A mode's diffusivity sums its couplings to the others by the heat flux, and we gave that sum's delta function a Gaussian's standard deviation of 1.3 meV, which is four spacings of the lower half of the modes. The modes have Bose–Einstein statistics, and the structure is frozen at every temperature. Anharmonicity, the long free paths of sound waves, any electrons' heat and a film's interfaces are left out.", "known_error": "It usually reads low, and it failed its check on films. For about 55 bulk oxide glasses at room temperature, it gave a median 0.8 of the measured value, and 0.65 to 1.1 for eight in ten. About a quarter of those were measured as diffusivities, which we multiplied by our own heat capacities. For 19 oxide and nitride films the median was 0.8 too, but that range was 0.5 to 1.6, and it predicted the changes between one laboratory's films no better than assuming none. In–Zn and In–Ga–Zn oxides read 0.45 to 0.75, and no oxide of Hf or Zr could be checked. Other temperatures are nearly unchecked, and the cold values can be much lower still, as Si₃N₄'s was at 100 K.", "cautions": ["Some of these results are doubtful; see the notes after them."], "at_300_k_w_per_m_k": 0.653, "along_x_y_and_z_at_300_k_w_per_m_k": [0.61, 0.718, 0.632], "by_temperature_w_per_m_k": {"100 K": 0.352, "150 K": 0.467, "200 K": 0.549, "250 K": 0.608, "300 K": 0.653, "400 K": 0.715, "500 K": 0.754, "600 K": 0.778}, "notes_on_the_results": {"cautions": ["In this cell, some interpolated modes away from Γ are imaginary, and are left out."]}}, "dielectric_response": {"method": "Perturbation theory in r²SCAN+rVV10 by our DFT code, on a shifted 2×2×2 mesh, with the ions' part from the harmonic modes at Γ. One soft mode can dominate that part in a cell.", "known_error": "These weren't themselves checked against measurements. In 356 oxide cells both constants were a median 2% above those of a method in VASP, whose static constant erred by about 25% against measured oxides. That one was 1.6 to 1.8 times too high for five of nine films with much La or Zr, and only 0.4 to 0.6 of the four highest measured constants, those of Nb₂O₅, SrTa₂O₆, LaLuO₃ and a bismuth borate.", "electronic_dielectric_constant": 2.94, "static_dielectric_constant": 11.0, "mean_born_charges_e": {"Ba": 2.67, "La": 3.95, "N": -2.21, "O": -1.91, "Si": 3.19}}, "run_times": ["r²SCAN+rVV10 relaxation, perturbation theory with a field and Allen–Feldman sums in our DFT code (102 atoms): 554 s on 16 vCPUs (AMD EPYC)."]}